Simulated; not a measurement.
{"formula": "BaCa2CoF8", "space_group": "P2/m", "property": "refractive index and optical absorption", "method": {"name": "r²SCAN+U by independent particles, moved to HSE06's gap, without excitons, local fields, phonons or spin–orbit coupling", "program": "dft", "known_error": "We have no test on magnets, and in our tests on 54 other crystals with direct gaps over 1.2 eV, it missed the refractive index measured below the gap by 3% on average."}, "notes": ["In a magnet one shift for all transitions is crude, and those within an ion's own shell, which colour many such crystals, are missing.", "The onsets share the error of HSE06's gap. In our tests on 44 magnetic insulators of 3d metals, HSE06 missed the measured gap, mostly an edge of absorption, by 0.7 eV on average, and was usually too wide.", "The remaining notes are on the crystal's structure and ground state.", "In our tests on five chlorides and bromides, the gap in r²SCAN with a U was up to 1.5 eV too narrow. We have tested no fluoride, whose gap may be several eV too narrow.", "r²SCAN+U can choose the wrong magnetic order, or give one to a crystal that really has none."], "caution": "The crystal's structure or ground state is in some doubt; see the notes after the results.", "structure": {"cell": {"a": 4.071, "b": 7.652, "c": 5.507, "beta": 94.52}, "sites": [["Ba", "1a", 0, 0, 0], ["Ca", "2l", 0.5, 0.2705, 0.5], ["Co", "1b", 0, 0.5, 0], ["F", "2m", 0.4787, 0, 0.7197], ["F", "2n", 0.4419, 0.5, 0.2317], ["F", "4o", 0.0334, 0.2876, 0.747]], "relaxed_in": "r²SCAN+U (U = 2.3 eV on Co)", "starting_structure": "a calculated one from the Alexandria database"}, "values": {"refractive_index_at_long_wavelengths": 1.52, "electronic_permittivity": 2.3, "refractive_index_at_589_nm": 1.52, "refractive_index_at_589_nm_by_polarisation": {"at 29° from a": 1.52, "at 3° from b": 1.53, "at 34° from c": 1.53}, "birefringence_at_long_wavelengths": 0.012, "birefringence_at_589_nm": 0.012, "abbe_number": 83, "onset_of_direct_absorption_at_1_per_μm_eV": 6.46, "onset_above_band_gap_eV": 0.87, "onset_of_direct_absorption_at_10_per_μm_eV": 8.63, "direct_absorption_at_589_nm_per_μm": 0, "efficiency_of_an_ideal_solar_cell_0.5_μm_thick_by_direct_absorption_percent": 0.0}, "ground_state": {"method": "r²SCAN+U", "program": "dft", "energy_above_hull_meV_per_atom": 102, "magnetic_order": "antiferromagnetic"}, "notes_on_the_results": {"notes": ["Every transition is moved up by 1.10 eV, which makes the least direct gap 5.61 eV, as in HSE06. That is also its band gap, to within 0.02 eV.", "The transition across r²SCAN+U's least direct gap is forbidden or nearly so: its Kane energy 2|p|²/m is under 0.01 eV. No transition at that point up to 3.0 eV higher has a mean Kane energy of 1 eV.", "Direct absorption that is under 1 per μm, but can still matter in a thick piece, begins at the least direct gap of 5.61 eV.", "Some polarisation reaches 1 per μm at 6.45 eV, and each has done so by 7.13 eV. But they don't all reach it at once until 7.42 eV.", "Up to 13 eV, the mean ε₂, smoothed by 0.1 eV, has a peak of 3.0 at 12.5 eV.", "The remaining notes are on the crystal's structure and ground state.", "The crystal's relaxation moved far from the starting structure.", "The crystal's relaxation began in space group P-1 with 12 atoms in the primitive cell, and ended within 0.03 Å of the higher symmetry of space group P2/m."]}, "run_times": {"this_property": ["HSE06 single point with band energies (24 atoms, 3×3×3 k-mesh, bands at 7 k-points, spin-polarised): 66 s on 16 vCPUs (AMD EPYC).", "r²SCAN+U single point with independent-particle optics (24 atoms, 120 k-points, 60-point k-mesh for the optics, 216 bands, k·p interpolation between the k-points, spin-polarised): 2.1 min on 16 vCPUs (AMD EPYC).", "r²SCAN+U single point with independent-particle optics (24 atoms, 120 k-points, 1 k-point for the optics, 86 empty bands, spin-polarised): 57 s on 16 vCPUs (AMD EPYC).", "Together these used 66 vCPU-minutes."]}}